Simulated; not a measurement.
{"formula": "MnW3(PO4)6", "space_group": "R3", "property": "band gap", "method": {"name": "HSE06, without phonons or spin–orbit coupling", "program": "dft", "known_error": "In our tests on 44 magnetic insulators of 3d metals, HSE06 missed the measured gap, mostly an edge of absorption, by 0.7 eV on average, and was usually too wide."}, "notes": ["Those differ slightly, which adds to the error of any difference between the runs, and can by itself fail a check.", "The least direct gap is taken within one spin.", "HSE06's band edges were sought on its k-mesh, at points where the ground state's bands lie at or near their edges, and where its own levels pointed to a narrower gap. So a place that symmetry doesn't fix is usually taken from those bands, and is only rough.", "Spin–orbit coupling, which is left out, may change this gap.", "An atomic sphere holds only a third to three quarters of a 4d or 5d ion's spin.", "Coordinates of k are in the reciprocal axes of the conventional cell.", "The remaining notes are on the crystal's structure and ground state.", "The gap in r²SCAN+U may be too narrow, but a U on Mo or W can also open a gap in a crystal that is really a metal.", "The magnetic orders were compared without spin–orbit coupling, which is strong on W, and can change which is lowest.", "r²SCAN+U can choose the wrong magnetic order, or give one to a crystal that really has none."], "caution": "Some of these results are doubtful; see the notes after them.", "values": {"band_gap_eV": 1.24, "gap_type": "indirect", "valence_top_at": "Γ", "conduction_bottom_at": "near k = (0.4, −0.26, 0.47)", "least_direct_gap_eV": 1.32, "least_direct_gap_at": "near k = (0.4, −0.26, 0.47)", "band_gap_with_spin_orbit_eV": null, "sizes_of_the_largest_moments_within_atomic_spheres_μB": {"Mn": 4.23, "W": 0.45}}, "structure": {"cell": {"a": 8.628, "c": 21.889}, "sites": [["Mn", "3a", 0, 0, -0.0012], ["W", "3a", 0, 0, 0.2185], ["W", "3a", 0, 0, 0.5023], ["W", "3a", 0, 0, 0.7174], ["P", "9b", 0.0474, 0.385, 0.7758], ["P", "9b", 0.0548, 0.6731, 0.2778], ["O", "9b", -0.0277, 0.8114, 0.554], ["O", "9b", 0.0511, 0.2091, 0.7673], ["O", "9b", 0.0124, 0.8257, 0.2712], ["O", "9b", 0.0698, 0.227, 0.0568], ["O", "9b", 0.1488, 0.4684, 0.8361], ["O", "9b", 0.1426, 0.4898, 0.1223], ["O", "9b", 0.1754, 0.7401, 0.6127], ["O", "9b", 0.1787, 0.7218, 0.3344]], "relaxed_in": "r²SCAN+U (U = 1.7 eV on Mn and 3 eV on W)", "starting_structure": "a calculated one from the Materials Project"}, "ground_state": {"method": "r²SCAN+U", "program": "dft", "energy_above_hull_meV_per_atom": 16, "band_gap_eV": 0.83, "band_gap_with_spin_orbit_eV": 0.75, "magnetic_order": "ferromagnetic", "kind_of_order_is_decided_in_this_method": false}, "notes_on_the_results": {"notes": ["Both edges belong to the majority spin.", "HSE06 can hold up moments and open a false gap in a compound of a 4d or 5d metal that is really a metal, as many ruthenates and molybdates are.", "HSE06 with spin–orbit coupling isn't set up here for magnets. The change that the coupling makes in r²SCAN+U would leave a gap of 1.16 eV, but what it does to this partly filled shell there needn't hold in HSE06.", "The remaining notes are on the crystal's structure and ground state.", "The magnetic order is undecided, since the lowest states are too close to rank with confidence.", "The gap depends on the order: in r²SCAN+U and on the same k-points, another state, with opposed spins and no net moment, has a gap that is 0.12 eV wider."]}, "run_times": {"this_property": ["HSE06 single point with band energies (34 atoms, 16 k-points, bands at 7 k-points, spin-polarised): 2.8 min on 16 vCPUs (AMD EPYC).", "PBEsol+U single point, 2 runs (34 atoms, 9 k-points, spin-polarised): 26 to 31 s each on 4 vCPUs (AMD EPYC).", "PBEsol+U search for the lowest filling of the orbitals (34 atoms, 9 k-points, spin-polarised, light settings): 4.0 min on 4 vCPUs (AMD EPYC).", "HSE06 single point with band energies (34 atoms, 16 k-points, bands at 7 k-points, spin-polarised): 8.7 min on 16 vCPUs (AMD EPYC).", "Together these used 3.4 vCPU-hours."]}}